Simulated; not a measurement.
{"formula": "K2Pt(CN)6", "space_group": "P-31m", "property": "Seebeck coefficient against doping and temperature", "of": {"carriers": "holes"}, "method": {"name": "Boltzmann equation at a constant relaxation time, on HSE06's bands with spin–orbit coupling, as our own script fitted them to its levels and r²SCAN's", "program": "The DFT code and BoltzTraP2 26.3.1", "known_error": "In our only tests with gaps over 1 eV in r²SCAN, on three oxides and TiCoSb, whose gaps reach 2.2 eV, it fell short of all 14 measured coefficients, typically by a third."}, "notes": ["BoltzTraP2 interpolated the bands from 24 k-points that symmetry leaves distinct, and misses further points near the edges by about 1 meV.", "Each mass is that of one parabolic band with as many holes and the same conductivity or Seebeck coefficient.", "The values without an axis are for grains of all orientations side by side.", "While one sign of carrier conducts, the coefficient depends on how the relaxation time changes with energy, and not on its length. The second set of values has scattering in proportion to the density of states, which in doped crystals missed measurements by more, nearly always falling short, and sometimes had the wrong sign.", "The highest power factor is sought among the dopings of 10¹⁷ to 10²¹ per cm³ that give the coefficient the carriers' own sign, and leave the Fermi level within 0.5 eV of the gap.", "Doping only moves the Fermi level in the static crystal's bands, which is crude at 10²¹ per cm³. Phonon drag and polarons are left out, and whether the crystal can be so doped or so heated isn't calculated.", "The remaining notes are on the crystal's structure and ground state.", "The gap in r²SCAN is typically 20 to 30% too narrow, by our tests."], "caution": "Some of these results are doubtful; see the notes after them.", "structure": {"cell": {"a": 7.427, "c": 6.701}, "sites": [["K", "2c", "1/3", "2/3", 0], ["Pt", "1b", 0, 0, 0.5], ["C", "6k", 0.2204, 0, 0.3256], ["N", "6k", 0.3457, 0, 0.2233]], "relaxed_in": "r²SCAN", "starting_structure": "a measured one from the Crystallography Open Database"}, "values": {"net_doping_per_cm3": [1e+18, 1e+19, 1e+20, 1e+21], "seebeck_coefficient_microvolt_per_K": {"300 K": [746, 548, 348, 141], "600 K": [758, 560, 360, 151], "900 K": [778, 580, 381, 177]}, "seebeck_coefficient_with_scattering_by_density_of_states_microvolt_per_K": {"300 K": [746, 547, 349, 148], "600 K": [766, 568, 368, 161], "900 K": [783, 585, 386, 182]}, "seebeck_coefficient_by_axis_microvolt_per_K": {"a": {"300 K": [765, 566, 367, 159], "600 K": [768, 569, 370, 160], "900 K": [782, 584, 385, 180]}, "c": {"300 K": [724, 526, 326, 116], "600 K": [744, 545, 346, 136], "900 K": [772, 574, 375, 173]}}, "conductivity_over_relaxation_time_1e18_per_ohm_m_s": {"300 K": [0.0011, 0.011, 0.11, 0.93], "600 K": [0.00061, 0.0061, 0.06, 0.52], "900 K": [0.00042, 0.0042, 0.041, 0.36]}, "conductivity_over_relaxation_time_by_axis_1e18_per_ohm_m_s": {"a": {"300 K": [0.0009, 0.009, 0.089, 0.81], "600 K": [0.00055, 0.0055, 0.054, 0.48], "900 K": [0.00039, 0.0039, 0.039, 0.35]}, "c": {"300 K": [0.0015, 0.015, 0.15, 1.2], "600 K": [0.00072, 0.0072, 0.071, 0.58], "900 K": [0.00048, 0.0047, 0.047, 0.4]}}, "fermi_level_below_the_valence_band_top_eV": {"300 K": [-0.19, -0.13, -0.07, -0.01], "600 K": [-0.42, -0.3, -0.18, -0.05], "900 K": [-0.64, -0.47, -0.29, -0.1]}, "conductivity_mass_in_electron_masses": {"300 K": [25, 25, 26, 30], "600 K": [46, 46, 47, 55], "900 K": [67, 67, 68, 77]}, "seebeck_mass_in_electron_masses": {"300 K": [7.1, 7.1, 6.9, 5.6], "600 K": [3.9, 3.9, 3.8, 3.1], "900 K": [3.0, 3.0, 3.0, 2.6]}, "highest_power_factor_over_relaxation_time_1e10_W_per_m_K2_s": {"300 K": 2.2, "600 K": 1.3, "900 K": 1.2}, "doping_at_that_power_factor_per_cm3": {"300 K": 5e+20, "600 K": 6e+20, "900 K": 8e+20}, "seebeck_coefficient_at_that_power_factor_microvolt_per_K": {"300 K": 206, "600 K": 202, "900 K": 202}, "gap_of_these_bands_eV": 7.2}, "ground_state": {"method": "r²SCAN", "program": "dft", "energy_above_hull_meV_per_atom": 193, "magnetic_order": "none"}, "notes_on_the_results": {"notes": ["The holes are so heavy that they may hop rather than move in bands, which the calculation assumes.", "The bands are r²SCAN's, corrected by a fit to HSE06's own levels at 27 k-points. Near the edges the fit misses a point that is left out of it by about 1 meV, on average.", "The bands have a gap of 7.20 eV, against a gap of 5.98 eV in r²SCAN with spin–orbit coupling.", "Within 0.3 eV of their top, the valence bands have maxima at L (one valley) and at M (one valley, 0.29 eV lower). Valleys with a barrier of under 15 meV between them count as one."]}, "run_times": {"this_property": ["r²SCAN+SOC single point with band energies, 3 runs (15 atoms, 36 k-points): from 8 s (bands at 4 k-points) to 13 s (bands at 24 k-points) on 16 vCPUs (AMD EPYC), summing to 33 s.", "Gaussian-process model of a hybrid's correction to the bands, 2 runs: 1 s each on 4 vCPUs (Intel Xeon).", "HSE06+SOC single point with band energies (15 atoms, 12 k-points, bands at 23 k-points, light settings): 2.6 min on 16 vCPUs (AMD EPYC).", "BoltzTraP2, band interpolation and Boltzmann transport (15 atoms, 15 bands, 24 irreducible k-points): 6 s on 4 vCPUs (Intel Xeon).", "BoltzTraP2, band interpolation and search for valleys (15 atoms, 15 bands, 24 irreducible k-points): 2 s on 4 vCPUs (Intel Xeon).", "Together these used 52 vCPU-minutes."]}}